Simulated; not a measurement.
{"series": "Interstitial H at the interface, for amorphous SiO₂ between electrodes, by the electrode", "what_changes": "the electrode", "about": "These values are gathered from the members' own records, and the series may have further members that aren't given here. A pair of members is compared in the methods that have both. The methods disagree on it if two put it in opposite orders, each by more than any stated margin, and it's otherwise too close to tell if one is within that margin. Signs are counted likewise. A percentage is null where the mean size is within the margin. Agreement between methods doesn't show that they're right.", "quantities": [{"quantity": "the formation energy at the electrode's Fermi level, with atoms from their elements, in eV", "methods_and_checks": ["Plane-wave PAW DFT, with waves that fade out about a cutoff of 510 eV and end at 561, a shifted 2×2×1 k-mesh and 0.2 eV of Gaussian smearing, extrapolated to none. The meta-GGA r²SCAN relaxed all the atoms, and so did the screened hybrid HSE06 for a defect that was put over 3.5 Å into the oxide. The other values, with the meta-GGA LAK's and the GGA PBEsol's, are single points on r²SCAN's structures. Each functional's last run had a search for lower electronic states, and a free spin unless a note says otherwise. A hybrid gives the oxide the widest gap of these, and is the least suited to the metal. Against 10 measured barriers for electrons, in stacks with stoichiometric interfaces, HSE06 was 1.34 eV off on average (42% of their size), mostly too low. That failed our check, as it did no better between like cases than predicting no change. Against 8 measured barriers for electrons, in stacks with oxidised interfaces, HSE06 was 0.80 eV off on average (25% of their size), mostly too low. That failed our check, as it did no better between like cases than predicting no change. A defect's shift of the barrier had the measured sign in 9 of 9 cases in HSE06, as a median over sites, though 7 of those medians were under 0.1 eV. No formation energy or size of a shift was checked. The members also differ in their sites' own bonding. Each stack has its own density, of 6 to 11 × 10¹³ defects per cm², and no energy is corrected to a lone defect."], "members": [{"member": "Mo(110) with 1.8 more O per nm², 1.0 Å from the electrode's outer plane at interface 1", "HSE06": -0.77, "LAK": -0.69, "r²SCAN": -0.72, "PBEsol": -0.82}, {"member": "Pt(111), 1.7 Å from the electrode's outer plane at interface 1", "note": "With a free spin HSE06 makes a false magnet of this electrode (0.54 μB on its average atom), so its values here have no spin. With a free spin LAK makes a false magnet of this electrode (0.50 μB on its average atom), so its values here have no spin. ", "HSE06": -0.68, "LAK": -0.6, "r²SCAN": -0.59, "PBEsol": -0.61}, {"member": "Ru(0001) with 1.1 more O per nm², 1.1 Å from the electrode's outer plane at interface 1", "note": "With a free spin HSE06 makes a false magnet of this electrode (0.32 μB on its average atom), so its values here have no spin.", "HSE06": -0.75, "LAK": -0.59, "r²SCAN": -0.68, "PBEsol": -0.84}, {"member": "TaN(001) with 4.0 more O per nm², 1.6 Å from the electrode's outer plane at interface 1", "HSE06": 0.07, "LAK": -0.03, "r²SCAN": 0.06, "PBEsol": 0.09}, {"member": "TiN(001) with 1.7 more O per nm², 2.0 Å from the electrode's outer plane at interface 1", "HSE06": -0.25, "LAK": -0.26, "r²SCAN": -0.24, "PBEsol": -0.34}], "agreement": {"margin": 0.05, "all methods": {"on_each_member's_sign": {"agree": 4, "disagree": 0, "too_close_to_tell": 1}, "on_each_pair's_order": {"agree": 8, "disagree": 0, "too_close_to_tell": 2}}, "LAK against HSE06": {"on_each_member's_sign": {"agree": 4, "disagree": 0, "too_close_to_tell": 1}, "on_each_pair's_order": {"agree": 8, "disagree": 0, "too_close_to_tell": 2}, "mean_difference": 0.042, "mean_absolute_difference_as_percent_of_the_mean_size": 17.1, "mean_absolute_difference_in_changes_between_members_as_percent_of_their_mean_size": 28.0}, "r²SCAN against HSE06": {"on_each_member's_sign": {"agree": 5, "disagree": 0}, "on_each_pair's_order": {"agree": 9, "disagree": 0, "too_close_to_tell": 1}, "mean_difference": 0.042, "mean_absolute_difference_as_percent_of_the_mean_size": 9.1, "mean_absolute_difference_in_changes_between_members_as_percent_of_their_mean_size": 11.9}, "PBEsol against HSE06": {"on_each_member's_sign": {"agree": 5, "disagree": 0}, "on_each_pair's_order": {"agree": 9, "disagree": 0, "too_close_to_tell": 1}, "mean_difference": -0.028, "mean_absolute_difference_as_percent_of_the_mean_size": 12.7, "mean_absolute_difference_in_changes_between_members_as_percent_of_their_mean_size": 19.7}}}, {"quantity": "the shift of the electron barrier at the nearer interface, scaled in proportion to 10¹⁴ defects per cm², in eV", "methods_and_checks": ["Plane-wave PAW DFT, with waves that fade out about a cutoff of 510 eV and end at 561, a shifted 2×2×1 k-mesh and 0.2 eV of Gaussian smearing, extrapolated to none. The meta-GGA r²SCAN relaxed all the atoms, and so did the screened hybrid HSE06 for a defect that was put over 3.5 Å into the oxide. The other values, with the meta-GGA LAK's and the GGA PBEsol's, are single points on r²SCAN's structures. Each functional's last run had a search for lower electronic states, and a free spin unless a note says otherwise. A hybrid gives the oxide the widest gap of these, and is the least suited to the metal. Against 10 measured barriers for electrons, in stacks with stoichiometric interfaces, HSE06 was 1.34 eV off on average (42% of their size), mostly too low. That failed our check, as it did no better between like cases than predicting no change. Against 8 measured barriers for electrons, in stacks with oxidised interfaces, HSE06 was 0.80 eV off on average (25% of their size), mostly too low. That failed our check, as it did no better between like cases than predicting no change. A defect's shift of the barrier had the measured sign in 9 of 9 cases in HSE06, as a median over sites, though 7 of those medians were under 0.1 eV. No formation energy or size of a shift was checked. The members also differ in their sites' own bonding. Each stack has its own density, of 6 to 11 × 10¹³ defects per cm², and no energy is corrected to a lone defect."], "members": [{"member": "Mo(110) with 1.8 more O per nm², 1.0 Å from the electrode's outer plane at interface 1", "HSE06": 0.03, "LAK": 0.03, "r²SCAN": 0.02, "PBEsol": 0.02}, {"member": "Pt(111), 1.7 Å from the electrode's outer plane at interface 1", "note": "With a free spin HSE06 makes a false magnet of this electrode (0.54 μB on its average atom), so its values here have no spin. With a free spin LAK makes a false magnet of this electrode (0.50 μB on its average atom), so its values here have no spin. ", "HSE06": -0.02, "LAK": -0.02, "r²SCAN": -0.02, "PBEsol": -0.03}, {"member": "Ru(0001) with 1.1 more O per nm², 1.1 Å from the electrode's outer plane at interface 1", "note": "With a free spin HSE06 makes a false magnet of this electrode (0.32 μB on its average atom), so its values here have no spin.", "HSE06": 0.03, "LAK": 0.02, "r²SCAN": 0.01, "PBEsol": 0.01}, {"member": "TaN(001) with 4.0 more O per nm², 1.6 Å from the electrode's outer plane at interface 1", "HSE06": 0.31, "LAK": 0.3, "r²SCAN": 0.29, "PBEsol": 0.28}, {"member": "TiN(001) with 1.7 more O per nm², 2.0 Å from the electrode's outer plane at interface 1", "HSE06": 0.3, "LAK": 0.3, "r²SCAN": 0.3, "PBEsol": 0.28}], "agreement": {"margin": 0.02, "all methods": {"on_each_member's_sign": {"agree": 2, "disagree": 0, "too_close_to_tell": 3}, "on_each_pair's_order": {"agree": 8, "disagree": 0, "too_close_to_tell": 2}}, "LAK against HSE06": {"on_each_member's_sign": {"agree": 3, "disagree": 0, "too_close_to_tell": 2}, "on_each_pair's_order": {"agree": 8, "disagree": 0, "too_close_to_tell": 2}, "mean_difference": -0.004, "mean_absolute_difference_as_percent_of_the_mean_size": 2.9, "mean_absolute_difference_in_changes_between_members_as_percent_of_their_mean_size": 3.2}, "r²SCAN against HSE06": {"on_each_member's_sign": {"agree": 2, "disagree": 0, "too_close_to_tell": 3}, "on_each_pair's_order": {"agree": 8, "disagree": 0, "too_close_to_tell": 2}, "mean_difference": -0.01, "mean_absolute_difference_as_percent_of_the_mean_size": 7.2, "mean_absolute_difference_in_changes_between_members_as_percent_of_their_mean_size": 6.5}, "PBEsol against HSE06": {"on_each_member's_sign": {"agree": 2, "disagree": 0, "too_close_to_tell": 3}, "on_each_pair's_order": {"agree": 8, "disagree": 0, "too_close_to_tell": 2}, "mean_difference": -0.018, "mean_absolute_difference_as_percent_of_the_mean_size": 13.0, "mean_absolute_difference_in_changes_between_members_as_percent_of_their_mean_size": 5.4}}}]}